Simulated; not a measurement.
{"formula": "CaLa3Si8", "space_group": "P-4m2", "property": "optical response and colour of a metal", "method": {"name": "r²SCAN", "program": "dft", "known_error": "In our tests on 21 metals, its reflectance near 633 nm missed the measured one by 4 percentage points in the median, but by 19 to 28 in copper, TiN and AuAl₂, and in an earlier test by 38 in VN."}, "notes": ["The spectrum is that of independent particles, without local fields or spin–orbit coupling. The free electrons' damping isn't calculated, but taken as 0.1 eV. The transitions between bands are smeared by 0.1 eV, and their lifetimes, which would smooth peaks and dips, are left out.", "A reflectance is a flat surface's at normal incidence, and the colour is that of its mirror reflection in daylight. They and ε are means over polarisations. The film is free-standing and has that mean ε, and the sunlight is AM1.5G. The sphere is far smaller than the wavelength, and a value for a range is a mean over photon energy. The dip is the lowest clear local minimum from 390 to 750 nm, and its place is only rough.", "r²SCAN misplaces the f levels of La, so the transitions from or to them are unreliable.", "The lowest plasmon is taken as the first energy at which ε₁ rises through zero with an ε₂ under 2, or under 5 if that zero is sharp. The strongest peak of energy loss can lie far higher. Over 8 eV ε₁ often grazes zero, so the plasmon can be many eV wide, and another zero could have counted. Its energy hasn't been tested against measurement."], "structure": {"cell": {"a": 4.38, "c": 13.526}, "sites": [["Ca", "1a", 0, 0, 0], ["La", "1c", 0.5, 0.5, 0.5], ["La", "2g", 0, 0.5, 0.2474], ["Si", "2e", 0, 0, 0.4142], ["Si", "2f", 0.5, 0.5, 0.0852], ["Si", "2g", 0, 0.5, 0.6658], ["Si", "2g", 0, 0.5, 0.8371]], "relaxed_in": "r²SCAN", "starting_structure": "a calculated one from the Materials Project"}, "values": {"unscreened_plasma_energy_of_free_electrons_eV": 4.05, "least_unscreened_plasma_energy_over_polarisations_eV": 3.1, "polarisation_of_plasmon_and_onset": "across c", "lowest_plasmon_eV": 14.67, "interband_onset_eV": null, "reflectance_percent": {"450 nm": 46, "550 nm": 53, "633 nm": 57, "650 nm": 57}, "permittivity_at_633_nm": {"ε1": -3.6, "ε2": 19}, "dip_in_reflectance": {"wavelength_nm": 440, "reflectance_percent": 46}, "interband_ε2": {"0.5 eV": 68, "0.75 eV": 35, "1 eV": 27, "1.25 eV": 25, "1.5 eV": 23, "2 eV": 18, "3 eV": 14, "5 eV": 8.6}, "plasmonic_quality_−ε1/ε2_at_633_nm": 0.19, "colour_CIELAB": {"L*": 78, "a*": 2, "b*": 6, "C*": 6}, "sunlight_absorbed_by_an_opaque_piece_percent": 42, "daylight_through_a_10_nm_film_percent": 28, "width_of_hyperbolic_range_eV": 0.0, "absorption_of_a_small_sphere_in_water_um2_per_um3": {"400 to 700 nm": 17, "700 to 1350 nm": 5.7}, "mean_interband_ε2_from_800_to_2500_nm": 31}, "ground_state": {"method": "r²SCAN", "program": "dft", "energy_above_hull_meV_per_atom": 3, "magnetic_order": "none"}, "notes_on_the_results": {"notes": ["The free electrons' plasma energy is 4.05 eV (4.5 across c and 3.1 along c). The plasmon is given for light polarised across c, where the crystal conducts best. That polarisation's ε₁ first rises through zero at 3.02 eV, but with an ε₂ of 12 that is too damped to count as a plasmon. The lowest zero that is sharp, or has little loss, is the plasmon at 14.67 eV.", "For light polarised across c, the ε₂ of the transitions between bands is already over 1 at 0.3 eV, the lowest energy that is looked at, so no onset is given. A clear window, in which it stays under 1 just above the plasmon, is looked for only where the plasmon lies under 5 eV.", "The absorption of a small sphere of it in water has no strong, clear peak between 0.5 and 5 eV, but rises to 60 μm² per μm³ by 5 eV. The sphere's plasmon needs ε₁ near −3.5 and a small ε₂.", "From 2.34 eV to 3.02 eV, ε₁ is negative for one polarisation and positive for another, and that is the widest of several such stretches. But to count as hyperbolic it has to be larger in size than ε₂ in both, and no such range is 0.05 eV wide. Within that stretch it comes nearest at 2.60 eV, where ε is −2.3 + 13i across c and 3.4 + 12i along c."]}, "run_times": {"this_property": ["r²SCAN single point with independent-particle optics (12 atoms, 256 k-points, 115 empty bands, k·p interpolation between the k-points): 32 min on 4 vCPUs (AMD EPYC)."]}}